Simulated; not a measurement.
{"formula": "Ca2VO4Cl", "space_group": "Pbcm", "property": "point defect", "of": {"defect": "Cl on O's site", "site": ["O", "8e", 0.464, 0.231, 0.624]}, "method": {"name": "r²SCAN supercell at one k-point, searched from several starting structures in PBEsol, relaxed in VASP, given its energies by single points in our DFT code, corrected for its size, and set against HSE06's band edges", "program": "VASP 6.6.1 for the supercells' structures, with our DFT code for their energies, our DFT code for the band edges and the permittivity, our DFT code for the search for higher spins, and pydefect 0.10.1 for the correction", "known_error": "This sort of defect wasn't checked systematically, but donors' levels deeper than 0.1 eV were 0.4 eV from measured ones on average, and anion vacancies' 0.6 eV; formation energies were 0.5 eV off for Schottky and Frenkel pairs, nearly all in halides, and a like calculation of neutral oxygen vacancies was 0.8 eV off. All those tests but the oxygen vacancies' had VASP's energies for the supercells, and not our DFT code's. For those energies the cells weren't relaxed again in our DFT code, which would usually change the energies only slightly. A capture's relaxation and emission peak are more sensitive to that."}, "notes": ["Charges from +1 to −1 were calculated, in a supercell of 64 atoms whose images lie 9.5 Å apart. There, at one mean-value k-point, away from Γ, VASP relaxed eleven defect structures with PBEsol, and then, with r²SCAN, the best at each charge that the defect held. A relaxation stops, often at its first step in the second functional, once it is predicted to gain under 4 meV more in the first or 8 meV in the second, and that gain is counted. One that runs out of steps may have up to 50 meV left. The size correction (after Kumagai and Oba) uses a static permittivity of 8.7 to 11.1 by axis. Of two sites it is on the one that is lowest at a charge of +1, by 0.25 eV in PBEsol. Its other charges were started only there, and on another site its levels may differ.", "The remaining notes are on the crystal's structure and ground state.", "In our tests on thirteen oxides of pentavalent V, the gap in r²SCAN was from 13% narrower than the measured one to 30% wider, and more often wider."], "caution": "Some of these results are doubtful; see the notes after them.", "values": {"host_band_gap_eV": 4.93, "stable_charges": [1, 0], "further_charges_may_be_stable": true, "transition_levels": [{"charges": "+1/0", "above_valence_band_eV": 3.17, "below_conduction_band_eV": 1.77}], "formation_energy_with_fermi_level_at_valence_band_top_eV": {"+1": -1.23, "0": 1.94}, "formation_energy_with_fermi_level_in_mid_gap_eV": 1.24, "growth_for_these_energies": {"favours_the_defect": "most", "chemical_potentials_from_elements_at_0_K_eV": {"Cl": -2.51, "O": -3.64}, "in_equilibrium_with": ["solid CaCl₂ from the Materials Project", "solid CaV₂O₄ from the Materials Project"]}, "opposite_growth": {"chemical_potentials_from_elements_at_0_K_eV": {"Cl": -1.62, "O": -1.1}, "in_equilibrium_with": ["O₂ gas at 1000 K and 1 bar", "solid Ca₅V₃O₁₂Cl from the Materials Project", "solid CaO from the Materials Project"], "adds_to_formation_energy_eV": 1.65}, "unpaired_electrons": {"+1": 0, "0": 1}, "capture_of_a_carrier": {"charge_before": 0, "captures": "hole", "zero_phonon_line_eV": 3.17, "relaxation_energy_eV": 1.15, "mean_phonon_energy_meV": 64, "huang_rhys_factor": 18.0, "classical_barrier_to_nonradiative_capture_eV": 0.89, "emission_peak_if_radiative_eV": 2.02, "emission_width_at_300_K_eV": 0.69}}, "structure": {"cell": {"a": 6.291, "b": 7.13, "c": 11.036}, "sites": [["Ca", "4c", 0.1207, 0.25, 0], ["Ca", "4d", 0.3603, 0.528, 0.25], ["V", "4c", 0.6258, 0.25, 0], ["O", "8e", 0.2107, 0.5651, 0.0286], ["O", "8e", 0.464, 0.231, 0.624], ["Cl", "4d", 0.0146, 0.808, 0.25]], "relaxed_in": "r²SCAN", "starting_structure": "a measured one from the Crystallography Open Database"}, "ground_state": {"method": "r²SCAN", "program": "our DFT code", "energy_above_hull_meV_per_atom": 0, "magnetic_order": "none"}, "notes_on_the_results": {"notes": ["Aligned by the mean electrostatic potential, HSE06's valence-band top lies 0.56 eV below r²SCAN's, and its conduction-band bottom 0.55 eV above r²SCAN's, whose gap is 3.82 eV with the supercell's settings. Unless it is said below, a deep level stays put while those edges move, so its depth changes by that edge's shift.", "The formation energies and levels are from single points in our DFT code with r²SCAN, at the same k-point, on the structures that VASP relaxed: the perfect cell's and the defect's at charges of +1, 0 and −1. The elements' energies are our DFT code's too, as the chemical potentials are. The structures, the spins, the orbitals that decide which states count and the relaxation that follows a capture are VASP's. So are r²SCAN's own gap and band edges above, and the energy by which the perfect crystal traps a carrier, which therefore compares only roughly with the energies here.", "At a charge of +1, it has 1 V at 2.21 Å, 3 Ca at 2.67 to 2.74 Å and 1 O at 2.69 Å, where O had 1 V at 1.71 Å, 3 Ca at 2.40 to 2.56 Å and 1 O at 2.78 Å, and lies 0.4 Å off the site. At a charge of 0, with one unpaired electron and 95% of the atoms' spin on one V, it has 1 V at 2.32 Å, 3 Ca at 2.66 to 2.75 Å and 1 O at 2.73 Å, where O had 1 V at 1.71 Å, 3 Ca at 2.40 to 2.56 Å and 1 O at 2.78 Å, and lies 0.7 Å off the site. At a charge of −1, with two unpaired electrons and 82% of the atoms' spin on one V, it has 1 V at 2.34 Å, 3 Ca at 2.65 to 2.75 Å and 1 O at 2.72 Å, where O had 1 V at 1.71 Å, 3 Ca at 2.40 to 2.56 Å and 1 O at 2.78 Å, and lies 0.8 Å off the site.", "Where a closed shell's last filled and first empty orbitals lay close in energy and were at least partly localised, our DFT code relaxed it in r²SCAN both without spin and as a triplet. For the charge of −1, where they lay 0.04 eV apart, the triplet was then relaxed in VASP too, and there it lies 0.53 eV lower than the closed shell, and so takes its place. No state with opposed spins and no net moment was sought.", "At a charge of 0 the defect can capture a hole from the valence-band top, which frees 3.17 eV. The atoms then move, by 3.7 amu^½ Å in mass-weighted distance, and give 1.15 eV to phonons, so the emission peaks at 2.02 eV. Of that relaxation, 0.38 eV is the correction for the cell's size, mostly for the ions' polarisation beyond it. The motion and its forces are only those within the cell. By the forces that set off that motion, the phonons' mean energy is 64 meV, and so the Huang–Rhys factor is 18. That makes the band 0.64 eV wide at half its height in the cold, and 0.69 eV at 300 K. The two states' parabolas cross 0.89 eV up, which is the classical barrier to capture without light. Any error in HSE06's gap passes into these energies. Stiff modes rule the phonons' mean energy, so the Huang–Rhys factor is a lower bound. The hole is taken from its band's edge, though by this method it first traps itself in this crystal, by 0.81 eV, which would lower the zero-phonon line by as much. In our tests in GaN, this method's emission peaks were 0.15 to 0.9 eV too low.", "At a charge of −1, but for the move of the conduction-band bottom to HSE06's, electrons are bound hardly more deeply than in the perfect crystal, if at all, and may lie on the host. So that charge isn't counted. Whether a charge more negative than 0 is stable isn't known, since that turns on an energy that this method can't give.", "These numbers aren't settled, and are only for information. With the Fermi level at the valence-band top, the formation energy came out at 6.36 eV at a charge of −1. Counted from the valence-band top, the runs put the level (0/−1) at 4.42 eV.", "Cl₂ and O₂ are taken as no richer than at 1000 K and 1 bar, and all else is at 0 K. With the Fermi level less than 1.23 eV above the valence-band top its energy is below zero, so it would form until it had pushed the Fermi level back. The supercell's shape and volume were held, and the strain around this Cl reaches its images, so the formation energies may be too high or too low.", "Each charge's spin was chosen at a k-point that splits degenerate levels, and in PBEsol unless another came close there or a triplet was run as above, so a higher one may be the true one. Only the nearest neighbours are listed, so longer bonds may be left out. In such a compound of V, HSE06's gap may be too wide as well as too narrow, and the levels' depths err with it. The edges' error also passes into the formation energies of charged states, and of those with a shallow or localised carrier."]}, "run_times": {"this_property": ["Our DFT code, r²SCAN single point (32 atoms, 24 k-points): 44 s on 4 vCPUs (Intel Xeon).", "Our DFT code, HSE06 single point with band energies (32 atoms, 12 k-points, bands at 1 k-point): 3.4 min on 16 vCPUs (Intel Xeon).", "Our DFT code, r²SCAN single point with band energies (32 atoms, 54 k-points, bands at 4 k-points): 11 s on 16 vCPUs (Intel Xeon).", "Our DFT code, r²SCAN DFPT Γ-point phonons, permittivity and Born charges with their ground state (32 atoms, 24 k-points, further k-points of its own for the field's response): 2.1 min on 16 vCPUs (Intel Xeon).", "pydefect, finite-size charge corrections, 14 runs: 2 to 4 s each on 4 vCPUs (AMD EPYC), summing to 38 s.", "Our DFT code, r²SCAN relaxation of a supercell's atoms, to compare its spins, 2 runs (64 atoms, 1 k-point): 2.5 min (4 steps) and 9.3 min (spin-polarised, 7 steps) on 4 vCPUs (Intel Xeon).", "Our DFT code, r²SCAN single point, 4 runs (64 atoms, 1 k-point): from 39 s (charged cell) to 2.1 min (spin-polarised, charged cell) on 4 vCPUs (Intel Xeon), summing to 4.6 min.", "Its runs, timed or not, include those on the perfect crystal, and any on an element, but not those behind its hull of competing phases."]}}